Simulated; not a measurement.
{"formula": "CsAsSe2", "space_group": "Pbca", "property": "point defect", "of": {"defect": "As vacancy"}, "method": {"name": "r²SCAN+rVV10 supercell at one k-point, searched from several starting structures in PBEsol, corrected for its size, and set against HSE06's band edges", "program": "VASP 6.6.1, with our DFT code for the band edges and the permittivity, and pydefect 0.10.1 for the correction"}, "notes": ["Charges from +3 to −3 were calculated, in a supercell of 64 atoms whose images lie 11.8 Å apart. There, at one mean-value k-point, away from Γ, VASP relaxed 40 defect structures with PBEsol, and then, with r²SCAN+rVV10, the best at each charge that the defect held. A relaxation stops, often at its first step in the second functional, once it is predicted to gain under 4 meV more in the first or 8 meV in the second, and that gain is counted. One that runs out of steps may have up to 50 meV left. The size correction (after Kumagai and Oba) uses a static permittivity of 6.9 to 9.1 by axis.", "Only the nearest neighbours are listed, so longer bonds may be left out.", "The remaining notes are on the crystal's structure and ground state.", "A real form can lie above another if it is made at high pressure or temperature. DFT can also misrank two forms, as r²SCAN puts rutile above anatase, and hcp Co above bcc.", "The gap in r²SCAN+rVV10 is typically 20 to 30% too narrow, by our tests."], "caution": "Some of these results are doubtful; see the notes after them.", "values": {"stable_charges": null, "transition_levels": null, "formation_energy_with_fermi_level_at_valence_band_top_eV": null, "formation_energy_with_fermi_level_in_mid_gap_eV": null}, "structure": {"cell": {"a": 6.806, "b": 9.651, "c": 16.533}, "sites": [["Cs", "8c", 0.1352, 0.1953, 0.0767], ["As", "8c", 0.2379, 0.0294, 0.2847], ["Se", "8c", 0.0155, 0.6323, 0.7153], ["Se", "8c", 0.1353, 0.029, 0.4184]], "relaxed_in": "r²SCAN+rVV10", "starting_structure": "a measured one from the Crystallography Open Database"}, "ground_state": {"method": "r²SCAN+rVV10", "program": "our DFT code", "energy_above_hull_meV_per_atom": 7, "magnetic_order": "none"}, "notes_on_the_results": {"notes": ["The band edges are HSE06's, by our DFT code, 2.0 eV apart. Aligned by the mean electrostatic potential, HSE06's valence-band top lies 0.20 eV below r²SCAN+rVV10's, and its conduction-band bottom 0.25 eV above r²SCAN+rVV10's, whose gap is 1.54 eV with the supercell's settings. Unless it is said below, a deep level stays put while those edges move, so its depth changes by that edge's shift.", "The defect's levels aren't settled, since at a charge of −2 the whole cell rearranged. Started from the same rearrangement, the perfect supercell gains nothing that matters in PBEsol, so the rearrangement is the defect's own, and reaches too far for this cell.", "The study goes on without counting those runs of the defect, so none of the numbers below is settled. As the Fermi level rises through the gap, the defect's charge goes from +1 to −1, then −3. (+1/−1) lies 0.66 eV above the valence-band top and 1.34 eV below the conduction-band bottom. It takes more than one electron at once (negative U), and there the charge 0 lies 0.19 eV higher. (−1/−3) lies 1.98 eV above the valence-band top and 0.02 eV below the conduction-band bottom. It takes more than one electron at once (negative U), and there the charge −2 lies 0.17 eV higher.", "At a charge of −3, its 3 nearest Se (at first 2.32 to 2.46 Å away) move by up to 0.4 Å outwards and 0.2 Å inwards, and two Se have formed a bond of 2.82 Å. At a charge of −1, one Se atom nearby moves 1.1 Å towards the site, and then has 1 Se at 2.39 Å and 1 As at 2.42 Å, while one other Se atom moves 0.6 Å. At a charge of +1, one Se atom nearby moves 2.0 Å, into the empty site, and then has 2 Se at 2.35 to 2.44 Å.", "Formation energy, not settled: 0.72 eV with the Fermi level in mid-gap (0.41 eV at the valence-band top and −0.31 eV at the conduction-band bottom), under the conditions of growth that favour the defect most, with a chemical potential, counted from the element at 0 K, of −0.33 eV for As, in equilibrium with solid Cs₃AsSe₄ from the Materials Project and solid CsAsSe₃ from Alexandria. Under the conditions that favour it least, it costs 0.27 eV more. Where the energy is below zero, the defect would form until it had moved the Fermi level.", "At a charge of +1 the defect can capture an electron from the conduction-band bottom, which frees 1.15 eV. Its luminescence isn't settled, since its levels aren't, so these numbers are only for information. The atoms then move, by 21.2 amu^½ Å in mass-weighted distance, and give 0.73 eV to phonons, so the emission peaks at 0.42 eV. Of that relaxation, 0.09 eV is the correction for the cell's size, mostly for the ions' polarisation beyond it. The motion and its forces are only those within the cell. By the forces that set off that motion, the phonons' mean energy is 13 meV, and so the Huang–Rhys factor is 54. That makes the band 0.23 eV wide at half its height in the cold, and 0.46 eV at 300 K. The two states' parabolas cross 0.06 eV up, which is the classical barrier to capture without light. Any error in HSE06's gap passes into these energies. This capture is at the level (+1/0), 0.85 eV above the valence-band top and 1.15 eV below the conduction-band bottom. That isn't among the levels above, since the state at a charge of 0 misses being stable by 0.19 eV where it comes nearest. In that state, with one unpaired electron and 67% of the atoms' spin on three Se, one Se atom nearby moves 1.0 Å towards the site, and then has 1 Se at 2.35 Å, while 2 other Se atoms move 0.6 to 0.9 Å.", "At a charge of +3 and −2 at least one starting structure didn't settle, or rearranged the whole cell, and is left out. At a charge of −1 or above, the vacancy's holes can bond the anions around it in many ways. So further starting structures brought those anions together, or moved one towards the empty site. The most promising new structures, if any, were also relaxed in r²SCAN+rVV10, and count where it finds them clearly lower. A still lower one isn't ruled out. That near the conduction-band bottom, and at so high a charge, (−1/−3) may not lie in the gap at all, given the error of the correction for the cell's size.", "These further numbers aren't settled. Another state at a charge of −2 isn't counted, since the whole cell rearranged. If it is counted, then by r²SCAN+rVV10's own states, at +3, +2, +1, 0, −1, −2 and −3, (−1/−2) lies 0.27 eV below the conduction-band bottom.", "The remaining notes are on the crystal's structure and ground state.", "The crystal lies 7 meV per atom above another structure of this formula, a measured one (COD 2208447) in space group P2_1/c."], "on_the_method": {"known_error": "This sort of defect wasn't checked systematically, but donors' levels deeper than 0.1 eV were 0.4 eV from measured ones on average, and anion vacancies' 0.6 eV; formation energies were 0.5 eV off for Schottky and Frenkel pairs, nearly all in halides, and a like calculation of neutral oxygen vacancies was 0.8 eV off."}}, "run_times": {"this_property": ["Our DFT code, r²SCAN single point (32 atoms, 12 k-points): 24 s on 4 vCPUs (AMD EPYC).", "Our DFT code, r²SCAN single point (32 atoms, 40 k-points): 21 s on 16 vCPUs (AMD EPYC).", "Our DFT code, r²SCAN single point with band energies, 3 runs (32 atoms): from 23 s (12 k-points, bands at 18 k-points) to 31 s (12 k-points, bands at 39 k-points) on 16 vCPUs, summing to 80 s.", "Our DFT code, HSE06 single point with band energies (32 atoms, 6 k-points, bands at 2 k-points): 4.2 min on 32 vCPUs (Intel Xeon).", "Our DFT code, r²SCAN DFPT Γ-point phonons, permittivity and Born charges with their ground state (32 atoms, 18 k-points, further k-points of its own for the field's response): 8.1 min on 16 vCPUs (Intel Xeon).", "pydefect, finite-size charge corrections, 46 runs: 2 to 3 s each on 4 vCPUs, summing to 2.0 min.", "Its runs, timed or not, include those on the perfect crystal, and any on an element, but not those behind its hull of competing phases."]}}